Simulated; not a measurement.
{"formula": "Y4ScMg", "space_group": "P4/mmm", "property": "relaxed structure and formation energy", "method": {"name": "r²SCAN", "program": "dft", "known_error": "On alloys and other crystals with few anions or none in our tests, it missed measured formation enthalpies by 0.05 eV per atom and volumes by 1.5% on average. Its competing phases and elements may have used any of our builds. Put on one zero, their energies agreed within 0.13 meV per atom in nine of ten, but about one magnetic run in fifty ended in another state."}, "notes": ["A learned potential took the relaxation's first steps, and DFT finished it. No distortion of lower symmetry was looked for, except any that an order of spins or orbitals brings, so the crystal may be unstable against one.", "The hull is built from a list of measured and predicted phases of these elements, in the same method. Most of those were relaxed by a learned potential and then loosely by DFT, which in a few left the potential's cell as it was.", "In our tests the cohesive energies of 22 transition metals missed by 0.4 eV per atom on average, and a compound carries its elements' errors in proportion.", "The states at the Fermi level are averaged over about 0.1 eV.", "A label such as Y1 counts that element's sites, in the structure's order.", "The formation energy is relative to hcp Y (ferromagnetic in r²SCAN, unlike the real metal; the moments lower that metal by about 40 meV per Y atom), hcp Sc (ferromagnetic in r²SCAN, unlike the real metal; the moments lower that metal by about 40 meV per Sc atom) and hcp Mg.", "Our list of phases has no other structure of this formula, so none was compared.", "r²SCAN can give a metal moments that are too large, or that the real one lacks, and can choose the wrong order."], "structure": {"cell": {"a": 3.668, "c": 13.536}, "sites": [["Y", "2g", 0, 0, 0.3453], ["Y", "2h", 0.5, 0.5, 0.1666], ["Sc", "1a", 0, 0, 0], ["Mg", "1d", 0.5, 0.5, 0.5]], "relaxed_in": "r²SCAN", "before_relaxation": {"source": "a calculated one from the Alexandria database", "space_group": "P4/mmm", "cell": {"a": 3.559, "c": 13.998}, "sites": [["Y", "2g", 0, 0, 0.3435], ["Y", "2h", 0.5, 0.5, 0.1635], ["Sc", "1a", 0, 0, 0], ["Mg", "1d", 0.5, 0.5, 0.5]]}}, "values": {"formation_energy_eV_per_atom": 0.007, "energy_above_hull_meV_per_atom": 45, "cohesive_energy_eV_per_atom": 3.7, "band_gap_eV": 0.0, "states_at_fermi_level_per_eV_per_atom": 0.98, "unenhanced_sommerfeld_coefficient_mJ_per_K2_per_mol_of_atoms": 2.32, "density_g_per_cm3": 3.88, "volume_Å3_per_atom": 30.35, "magnetic_order": "ferrimagnetic", "kind_of_order_is_decided_in_this_method": true, "net_moment_μB_per_formula_unit": 0.35, "dimensions_of_bonding": 3, "is_polar": false, "nearest_neighbours_Å": {"Y–Mg": 3.33, "Y–Sc": 3.44}, "neighbours": {"Y1": "4 Mg at 3.33 Å and 8 Y (4 at 3.55 and 4 at 3.67 Å)", "Y2": "4 Sc at 3.44 Å and 8 Y (4 at 3.55 and 4 at 3.67 Å) [cuboctahedron]", "Sc": "8 Y at 3.44 Å and 4 Sc at 3.67 Å [cuboctahedron]", "Mg": "8 Y at 3.33 Å and 4 Mg at 3.67 Å [cuboctahedron]"}, "lowest_mixture_of_other_formulas": [{"formula": "Y", "share_of_atoms": 0.5}, {"formula": "YMg", "space_group": "Pm-3m", "share_of_atoms": 0.333, "formation_energy_eV_per_atom": -0.112, "structure_is_from": "the Materials Project"}, {"formula": "Sc", "share_of_atoms": 0.167}], "energy_above_that_mixture_meV_per_atom": 45}, "run_times": {"relaxation_and_ground_state": ["The learned potential PET-MAD, first guess at the structure, which DFT may not use (6 atoms): 11 s on 4 vCPUs (AMD EPYC).", "r²SCAN single point, 12 runs: from 9 s (6 atoms, 256 k-points, light settings) to 47 s (12 atoms, 128 k-points, spin-polarised, light settings) on 4 vCPUs (AMD EPYC), summing to 5.6 min.", "r²SCAN single point, 5 runs (12 atoms, spin-polarised): from 14 s (242 k-points) to 27 s (128 k-points, light settings) on 16 vCPUs (AMD EPYC), summing to 99 s.", "r²SCAN relaxation, 2 runs (spin-polarised): 16 s (6 atoms, 200 k-points, 6 steps) and 19 s (12 atoms, 98 k-points, 5 steps) on 16 vCPUs (AMD EPYC).", "r²SCAN single point with band energies (6 atoms, 484 k-points, bands at 141 k-points, spin-polarised): 15 s on 16 vCPUs (AMD EPYC).", "Together these used 63 vCPU-minutes."]}}